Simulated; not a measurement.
{"formula": "C8H24FeN2Se10Sn4", "space_group": "I-4", "property": "band gap and magnetic moments under pressure", "method": {"name": "r²SCAN+rVV10, from cells of slightly less and more volume with the shape and atoms relaxed, at 0 K", "program": "dft", "known_error": "In our tests of r²SCAN on nine mostly stiff crystals without moments, the gap's dE/d ln V was on average 1.0 eV from the measured one and its dE/dP 7 meV per GPa, though a soft crystal's error per GPa can be many times that, and those tests say nothing of a magnet's slopes."}, "notes": ["The slopes leave out spin–orbit coupling, which can change them.", "The remaining notes are on the crystal's structure and ground state.", "Without a U, the gap in r²SCAN+rVV10 of a compound with moments on an open d shell can be several times too narrow.", "r²SCAN+rVV10 can choose the wrong magnetic order, or give one to a crystal that really has none."], "caution": "Some of these results are doubtful; see the notes after them.", "values": {"gap_slope_with_pressure_meV_per_GPa": 12.4, "gap_slope_with_log_volume_eV": -0.18, "least_direct_gap_slope_with_log_volume_eV": -0.52, "log_moment_slope_with_log_volume": 0.02, "hydrostatic_bulk_modulus_GPa": 14.7}, "structure": {"cell": {"a": 9.816, "c": 15.344}, "sites": [["N", "2a", 0, 0, 0], ["N", "2c", 0, 0.5, 0.25], ["H", "8g", 0.0226, 0.15, 0.0963], ["H", "8g", 0.0557, 0.3624, 0.1519], ["H", "8g", 0.0527, 0.7066, 0.2354], ["H", "8g", 0.0649, 0.1384, 0.9029], ["H", "8g", 0.0944, 0.378, 0.3454], ["H", "8g", 0.1021, 0.8118, 0.0143], ["Fe", "2b", 0, 0, 0.5], ["Sn", "8g", 0.0793, 0.3097, 0.6563], ["C", "8g", 0.0324, 0.6194, 0.1934], ["C", "8g", 0.0593, 0.8906, 0.0562], ["Se", "4f", 0, 0.5, 0.5538], ["Se", "8g", 0.1153, 0.7811, 0.7489], ["Se", "8g", 0.118, 0.8165, 0.4266]], "relaxed_in": "r²SCAN+rVV10", "starting_structure": "a measured one from the Crystallography Open Database"}, "ground_state": {"method": "r²SCAN+rVV10", "program": "dft", "energy_above_hull_meV_per_atom": 79, "band_gap_eV": 0.66, "band_gap_with_spin_orbit_eV": 0.66, "magnetic_order": "ferromagnetic", "kind_of_order_is_decided_in_this_method": false}, "notes_on_the_results": {"notes": ["With 2% less and more volume (steps of 0.02 in ln V), and the shape and atoms relaxed, in the same magnetic order, the pressure changes by +0.31 and −0.27 GPa, which is a bulk modulus of 14.7 GPa. Each 1% of volume changes a by 0.35% and c by 0.29%.", "The r²SCAN+rVV10 gap changes by +4 meV when squeezed and by −3 meV when stretched, so dE/d ln V is −0.18 eV and dE/dP is 12.4 meV per GPa.", "The least direct gap changes by +11 meV when squeezed and by −9 meV when stretched, so its dE/d ln V is −0.52 eV and its dE/dP is 35.3 meV per GPa.", "The integral of the spin density's size, which is 0.08 μB per atom, changes by −0.03% when squeezed and by +0.04% when stretched, so d ln m/d ln V is 0.02. The net moment doesn't change.", "A slope of under 1 eV in the volume is within the method's error, so even its sign is unsure.", "The remaining notes are on the crystal's structure and ground state.", "The magnetic order is undecided, since the lowest states are too close to rank with confidence. The spins lie 9.8 Å or more apart and hardly couple, so they would be paramagnetic at all but the lowest temperatures."]}, "run_times": {"this_property": ["r²SCAN+rVV10 relaxation in a fixed cell, 5 runs (49 atoms, 4×4×4 k-mesh, spin-polarised): from 38 s (1 step) to 2.2 min (7 steps) on 16 vCPUs (AMD EPYC), summing to 6.8 min.", "r²SCAN+rVV10 single point with band energies, 3 runs (49 atoms, 4×4×4 k-mesh, bands at 29 k-points, spin-polarised): 51 to 66 s each on 16 vCPUs (AMD EPYC), summing to 3.0 min.", "Together these used 2.6 vCPU-hours."]}}